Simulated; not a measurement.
{"formula": "BPO4", "space_group": "I-4", "property": "the gap, split-off energies, and Rashba and valley splittings of an insulator", "method": {"name": "a study of the band edges with spin–orbit coupling, starting from the crystal as relaxed in r²SCAN", "program": "dft", "settings": {"functional": "r2SCAN"}, "run_in": "r²SCAN with spin–orbit coupling", "as_run": ["The DFT code calculated the crystal again in r²SCAN with spin–orbit coupling, self-consistently and with no atom moved."], "in_general": "The DFT code finds the band edges self-consistently with spin–orbit coupling, on the ground state's structure. A Rashba or other linear coefficient is half the slope at which the spins' branches part, from where time reversal joins them. In r²SCAN, split-off energies lie typically 5% under the measurements in Carrier and Wei (arXiv:cond-mat/0403409). One giant Rashba splitting matches Sakano's photoemission (arXiv:1205.3005). The gaps are too narrow. The DFT code gives the levels and spins. Our own scripts take their differences and slopes, and take the crystal field out of a split-off energy by Hopfield's model."}, "notes": ["The DFT code calculated the crystal again in r²SCAN with spin–orbit coupling, self-consistently and with no atom moved."], "values": {"band_gap_with_spin–orbit_coupling_in_r²SCAN_in_eV": 8.26, "split-off_energy_of_the_valence_edge_in_r²SCAN_in_eV": null, "spin_splitting_at_the_valence_edge_in_r²SCAN_in_meV": 0, "linear_coefficient_of_the_valence_edge's_spin_splitting_in_r²SCAN_in_eV_Å": 0.01, "share_of_Rashba's_pattern_in_the_valence_edge's_spins_in_r²SCAN_in_%": 0, "share_of_the_valence_edge's_spins_on_one_axis_in_r²SCAN_in_%": null, "overall_share_of_the_valence_edge's_spins_on_one_axis_in_r²SCAN_in_%": null, "split-off_energy_of_the_conduction_edge_in_r²SCAN_in_eV": null, "spin_splitting_at_the_conduction_edge_in_r²SCAN_in_meV": 0, "linear_coefficient_of_the_conduction_edge's_spin_splitting_in_r²SCAN_in_eV_Å": 0.0, "share_of_Rashba's_pattern_in_the_conduction_edge's_spins_in_r²SCAN_in_%": 0, "share_of_the_conduction_edge's_spins_on_one_axis_in_r²SCAN_in_%": null, "overall_share_of_the_conduction_edge's_spins_on_one_axis_in_r²SCAN_in_%": null, "valley_splitting_of_the_valence_edge_in_r²SCAN_in_meV": 0}, "structure": {"cell": {"a": 4.352, "c": 6.659}, "sites": [["B", "2a", 0, 0, 0], ["P", "2c", 0, 0.5, 0.25], ["O", "8g", 0.1387, 0.2414, 0.1231]], "relaxed_in": "r²SCAN", "starting_structure": "a measured one from the Crystallography Open Database"}, "notes_on_the_results": {"notes": ["Band gap with the coupling: 8.26 eV, indirect, from the zone-boundary point k = (0, 0, 1) to Γ, against 8.26 eV without it. Here k is in the reciprocal axes of the conventional cell.", "Without the coupling, neither edge is a threefold level that lies clear of the other bands, so no split-off energy is given.", "Spins at the valence edge: the band's two branches lie within 1 meV of each other. Near the zone-boundary point k = (0, 0, 1) they have no splitting that is linear in k, or one with a coefficient under 0.05 eV Å. The fit gives about 0.009, which is too small for this tool to resolve.", "Spins at the conduction edge: the band's two branches lie within 1 meV of each other. Near Γ they have no splitting that is linear in k, or one with a coefficient under 0.05 eV Å."]}, "run_times": {"this_calculation": ["r²SCAN+SOC single point with band energies (6 atoms, 144 k-points, with a search for the band edges over many further k-points): 16 s on 16 vCPUs (Intel Xeon)."]}}